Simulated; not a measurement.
{"formula": "BaCuAs", "space_group": "P-6m2", "property": "Seebeck coefficient against doping and temperature", "of": {"carriers": "holes"}, "method": {"name": "Boltzmann equation at a constant relaxation time, on r²SCAN's bands with spin–orbit coupling and without rVV10", "program": "The DFT code and BoltzTraP2 26.3.1", "known_error": "In our tests on 18 doped crystals with gaps under 1 eV in r²SCAN, it missed 76 measured coefficients by 24 μV/K in the median, and nine in ten by under 100."}, "notes": ["BoltzTraP2 interpolated the bands from 254 k-points that symmetry leaves distinct, and misses further points near the edges by about 1 meV.", "The undoped values hang on the gap, and the coefficient above all on the assumption that electrons and holes have the same relaxation time.", "Each mass is that of one parabolic band with as many holes and the same conductivity or Seebeck coefficient. Those are of the holes alone, and count the undoped crystal's own among them.", "The values without an axis are for grains of all orientations side by side.", "While one sign of carrier conducts, the coefficient depends on how the relaxation time changes with energy, and not on its length. The second set of values has scattering in proportion to the density of states, which in doped crystals missed measurements by more, nearly always falling short, and sometimes had the wrong sign.", "Doping only moves the Fermi level in the static crystal's bands, which is crude at 10²¹ per cm³. Phonon drag and polarons are left out, and whether the crystal can be so doped or so heated isn't calculated."], "caution": "Some of these results are doubtful; see the notes after them.", "structure": {"cell": {"a": 4.292, "c": 4.626}, "sites": [["Ba", "1a", 0, 0, 0], ["Cu", "1d", "1/3", "2/3", 0.5], ["As", "1f", "2/3", "1/3", 0.5]], "relaxed_in": "r²SCAN+rVV10", "starting_structure": "a calculated one from the Alexandria database"}, "values": {"net_doping_per_cm3": [1e+18, 1e+19, 1e+20, 1e+21], "seebeck_coefficient_microvolt_per_K": {"300 K": [201, 194, 78, null], "600 K": [108, 125, 132, 50], "900 K": [86, 91, 124, 74]}, "seebeck_coefficient_with_scattering_by_density_of_states_microvolt_per_K": {"300 K": [204, 118, 40, null], "600 K": [141, 134, 77, -5], "900 K": [116, 114, 91, 7]}, "seebeck_coefficient_by_axis_microvolt_per_K": {"a": {"300 K": [220, 196, 78, null], "600 K": [130, 143, 134, 52], "900 K": [108, 112, 134, 77]}, "c": {"300 K": [36, 178, 70, null], "600 K": [-69, -30, 101, 4], "900 K": [-101, -90, 5, 12]}}, "conductivity_over_relaxation_time_1e18_per_ohm_m_s": {"300 K": [0.31, 1.0, 8.8, null], "600 K": [3.1, 3.4, 8.8, 58], "900 K": [8.6, 8.8, 12, 56]}, "conductivity_over_relaxation_time_by_axis_1e18_per_ohm_m_s": {"a": {"300 K": [0.41, 1.4, 12, null], "600 K": [4.1, 4.6, 12, 84], "900 K": [11, 12, 16, 81]}, "c": {"300 K": [0.097, 0.26, 2.1, null], "600 K": [1.0, 1.0, 2.0, 7.7], "900 K": [2.7, 2.7, 2.9, 7.0]}}, "undoped_seebeck_coefficient_microvolt_per_K": {"300 K": 172, "600 K": 106, "900 K": 85}, "undoped_seebeck_coefficient_with_scattering_by_density_of_states_microvolt_per_K": {"300 K": 220, "600 K": 142, "900 K": 117}, "undoped_seebeck_coefficient_by_axis_microvolt_per_K": {"a": {"300 K": 200, "600 K": 129, "900 K": 107}, "c": {"300 K": -41, "600 K": -73, "900 K": -102}}, "undoped_conductivity_over_relaxation_time_1e18_per_ohm_m_s": {"300 K": 0.26, "600 K": 3.1, "900 K": 8.5}, "undoped_conductivity_over_relaxation_time_by_axis_1e18_per_ohm_m_s": {"a": {"300 K": 0.35, "600 K": 4.1, "900 K": 11}, "c": {"300 K": 0.09, "600 K": 1.0, "900 K": 2.7}}, "undoped_carriers_of_each_sign_per_cm3": {"300 K": 2.3e+18, "600 K": 2.9e+19, "900 K": 8.9e+19}, "fermi_level_below_the_valence_band_top_eV": {"300 K": [-0.01, 0.03, 0.16, null], "600 K": [0.04, 0.05, 0.14, 0.49], "900 K": [0.09, 0.09, 0.15, 0.47]}, "conductivity_mass_in_electron_masses": {"300 K": [0.28, 0.29, 0.32, null], "600 K": [0.32, 0.32, 0.34, 0.48], "900 K": [0.36, 0.36, 0.37, 0.5]}, "seebeck_mass_in_electron_masses": {"300 K": [0.41, 0.45, 0.58, null], "600 K": [0.56, 0.56, 0.6, 0.84], "900 K": [0.63, 0.63, 0.65, 0.85]}, "highest_power_factor_over_relaxation_time_1e10_W_per_m_K2_s": {"300 K": 5.5, "600 K": 17, "900 K": 31}, "doping_at_that_power_factor_per_cm3": {"300 K": 6e+19, "600 K": 2e+20, "900 K": 6e+20}, "seebeck_coefficient_at_that_power_factor_microvolt_per_K": {"300 K": 103, "600 K": 102, "900 K": 92}, "with_a_coefficient_of_at_least_100_microvolt_per_K": {"highest_power_factor_over_relaxation_time_1e10_W_per_m_K2_s": {"900 K": 31}, "doping_at_that_power_factor_per_cm3": {"900 K": 4e+20}, "seebeck_coefficient_at_that_power_factor_microvolt_per_K": {"900 K": 101}}, "gap_of_these_bands_eV": 0.17}, "ground_state": {"method": "r²SCAN+rVV10", "program": "dft", "energy_above_hull_meV_per_atom": 0, "magnetic_order": "none"}, "notes_on_the_results": {"notes": ["The undoped crystal's own electrons and holes change the coefficient by 10 μV/K or more up to 10¹⁸ per cm³ at 300 K, up to 10¹⁹ at 600 K and up to 10²⁰ at 900 K, and the second set's often at heavier doping and lower temperature too. Those values hang on the gap, and on giving electrons and holes the same relaxation time. r²SCAN usually makes a gap too narrow. HSE06 gives these bands a gap of 0.55 eV.", "The bands have a gap of 0.17 eV, against a gap of 0.21 eV without spin–orbit coupling.", "Within 0.3 eV of their top, the valence bands have maxima at A (one valley) and at A (one valley, 0.05 eV lower). Valleys with a barrier of under 15 meV between them count as one.", "A null Seebeck coefficient at one doping is where the Fermi level would lie over 0.5 eV beyond the gap, which wasn't calculated.", "The highest power factor is sought among the dopings of 10¹⁷ to 10²¹ per cm³ that give the coefficient the carriers' own sign, and leave the Fermi level within 0.5 eV of the gap. At 900 K its coefficient is under 100 μV/K in size, so the carriers' own conduction of heat would leave a poor thermoelectric.", "The remaining notes are on the crystal's structure and ground state.", "In r²SCAN+rVV10, a gap as narrow as this crystal's is often half the real one, or less."]}, "run_times": {"this_property": ["r²SCAN single point, 2 runs (3 atoms): 8 s (648 k-points) and 9 s (135 k-points) on 4 vCPUs (AMD EPYC).", "r²SCAN single point with band energies, 3 runs (3 atoms, 7×7×7 k-mesh): from 6 s (bands at 12 k-points) to 13 s (bands at 153 k-points) on 4 vCPUs (AMD EPYC), summing to 28 s.", "r²SCAN+SOC single point with band energies, 2 runs (3 atoms, 7×7×7 k-mesh): 18 s (bands at 64 k-points) and 22 s (bands at 60 k-points) on 4 vCPUs (Intel Xeon).", "r²SCAN+SOC single point with band energies (3 atoms, 7×7×7 k-mesh, bands at 170 k-points): 14 s on 16 vCPUs (Intel Xeon).", "BoltzTraP2, band interpolation and Boltzmann transport (3 atoms, 8 bands, 254 irreducible k-points): 8 s on 4 vCPUs (AMD EPYC).", "BoltzTraP2, band interpolation and search for valleys (3 atoms, 8 bands, 254 irreducible k-points): 7 s on 4 vCPUs (AMD EPYC).", "Together these used 10 vCPU-minutes."]}}